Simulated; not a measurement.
{"kind": "a ferroelectric domain wall in a random alloy", "material": "Al₀.₈₃₃B₀.₁₆₇N", "phase": "wurtzite (P6₃mc), whose non-polar parent has flat hexagonal layers. That phase is assumed, and needn't be the stable one, nor switch in practice", "condition": "on its own relaxed lattice", "wall": "180° wall on (10-10), the zigzag inversion boundary IDB*", "method": "Plane-wave PAW DFT at 0 K, with no applied field and no zero-point energy, in the DFT code, whose builds are named with the runs below. The main method is r²SCAN+rVV10, on whose forces the structures were relaxed. The periodic cell has 216 sites and two walls, and is 24 Å long. It holds one random arrangement (number 1), with the guests spread evenly over the planes, and its lattice is the single domain's, relaxed in the host's shape. The wall's energy is the mean of four walls, from two cells in which the domains have changed places, so that the alloy's local preference for either domain cancels. One wall was then put at four places, 2.6 Å apart, which climbing elastic bands join, with the wall held flat, so that all the rows of atoms in one plane reverse together. A wall that moves row by row meets lower barriers. The learned potential PET-MAD proposed starts and steps. It relaxed 6 shaken copies of each single domain, 11 of each place of the wall and several starting paths for each band, and DFT tried the lowest. A copy of a single domain in which a row had reversed wasn't counted, though in a rich alloy one can be lower. The values in r²SCAN, PBEsol, LDA and HSE06 are single points on the main method's structures, stretched as each one's lattice of the pure host is, which tend to agree better than separate relaxations would. In a rich alloy the pure host's stretch leaves the other methods under stress. The DFT code's energies are on a shifted 2×2×1 k-mesh, at a cutoff of 540 eV (510 in HSE06). Its search for lower electronic states was on for each of those points, which were closed shells, without spin.", "numerical_checks": "One arrangement in a small cell is only a sample. Along one series of AlScN the wall's energy strayed from a smooth trend by up to about 20%. Barriers hold only for the cell that is named, since in AlN eight lone defects' effects on one changed by 100% of their mean size, on average, in a cell of twice the area.", "series": ["The 180° wall on (10-10), the zigzag inversion boundary IDB*, in AlN alloyed with B, in arrangement 1, changing the share of its Al that is replaced", "The 180° wall on (10-10), the zigzag inversion boundary IDB*, in AlN with about 17% of its Al replaced, in arrangement 1, changing the guests"], "lab_check": "No measured barrier or binding energy was found, nor any directly measured wall energy, so those are unchecked. The main method met five of six marks on walls' structure and gap, which were set beforehand. At GaN's (10-10) wall one domain's Ga layers lie 7.5 pm along c from the other's N layers, against a measured 8 ± 1 (7% less), and the wall expands by 4.7 pm, against 0 ± 4, which is the miss (1.7% of the planes' spacing; Labat et al., doi:10.1021/acsnano.5b03857). That plane is lower than (11-20), as is seen. The gap there is unchanged within 0.4%, where luminescence suggests a fall of 0.55% (arXiv:1607.04036). That met its mark only barely, so small changes of a gap shouldn't be trusted. In GaN with 31% Sc, the steps between facing columns are 2% larger for the metals, and 15% smaller for N, than those imaged in a film that its authors modelled at that share (arXiv:2312.08645).", "wall_energy_mJ_per_m2": {"r²SCAN+rVV10": 256, "r²SCAN": 244, "PBEsol": 250, "LDA": 266, "HSE06": 246}, "mean_barrier_of_the_three_steps_in_both_directions_mJ_per_m2": {"r²SCAN+rVV10": 467, "r²SCAN": 461, "PBEsol": 445, "LDA": 474, "HSE06": 465}, "agreement": "The methods agree on the sign of the wall's energy, and span 8% of the largest value. The methods agree on the sign of the mean barrier to one step of the wall, and span 6% of the largest value.", "frame": "The wall lies in the xy plane, with the domain A above it and B below, and a step moves it upwards, so that B grows. From the non-polar parent, A's cations are shifted against its anions towards +x, and B's towards −x, and at a 90° wall both towards +z as well. A row is a line of atoms along x.", "steps": [{"band": 1, "cations_in_the_rows_that_reverse": {"Al": 10, "B": 2}, "barrier_upwards_and_downwards_eV": {"r²SCAN+rVV10": [2.403, 2.651], "r²SCAN": [2.38, 2.618], "PBEsol": [2.284, 2.571], "LDA": [2.383, 2.679], "HSE06": [2.382, 2.652]}}, {"band": 2, "cations_in_the_rows_that_reverse": {"Al": 10, "B": 2}, "barrier_upwards_and_downwards_eV": {"r²SCAN+rVV10": [2.726, 2.599], "r²SCAN": [2.665, 2.547], "PBEsol": [2.715, 2.551], "LDA": [2.898, 2.727], "HSE06": [2.728, 2.588]}}, {"band": 3, "cations_in_the_rows_that_reverse": {"Al": 10, "B": 2}, "barrier_upwards_and_downwards_eV": {"r²SCAN+rVV10": [2.654, 2.33], "r²SCAN": [2.639, 2.353], "PBEsol": [2.488, 2.089], "LDA": [2.588, 2.137], "HSE06": [2.625, 2.302]}}], "in_r²SCAN+rVV10": {"lattice_Å": {"a": 3.022, "c": 4.84}, "shift_between_the_domains_as_a_share_of_the_pure_host's": 0.983, "wall's_area_in_the_cell_Å2": 87.8, "pure_host's_wall_energy_mJ_per_m2": 257, "bonds_and_charges": {"about": "An ion's neighbours are the counter-ions within 1.27 times the mean of its three shortest bonds.", "in_a_single_domain": {"Al": {"ions_by_number_of_neighbours": {"4": 90}, "shortest_mean_longest_bond_Å": [1.819, 1.88, 1.97], "least_and_most_Bader_charge": [2.49, 2.51]}, "N": {"least_and_most_Bader_charge": [-2.51, -2.26]}, "B": {"ions_by_number_of_neighbours": {"3": 1, "4": 17}, "shortest_mean_longest_bond_Å": [1.504, 1.648, 1.845], "least_and_most_Bader_charge": [2.18, 2.26]}}, "within_2.9_Å_of_the_walls": {"Al": {"ions_by_number_of_neighbours": {"4": 40}, "shortest_mean_longest_bond_Å": [1.81, 1.873, 1.94], "least_and_most_Bader_charge": [2.49, 2.51]}, "N": {"least_and_most_Bader_charge": [-2.52, -2.29]}, "B": {"ions_by_number_of_neighbours": {"4": 8}, "shortest_mean_longest_bond_Å": [1.582, 1.645, 1.744], "least_and_most_Bader_charge": [2.17, 2.23]}}}}, "gap_on_the_k-mesh,_which_misses_Γ,_in_a_single_domain_and_with_the_walls_eV": {"r²SCAN+rVV10": [4.51, 4.5], "HSE06": [5.27, 5.26]}, "structure_in_r²SCAN+rVV10": {"about": "The atoms within 2.9 Å of the plane where the domains were joined, in Å.", "cell": [[9.679, 0.0, 0.0], [0.0, 9.066, 0.0], [-0.069, 1.545, 23.573]], "atoms": ["Al -0.325 6.097 -1.766", "N 2.647 6.029 -1.926", "Al -0.336 -0.060 -1.714", "N 2.918 -0.061 -1.764", "Al -0.333 2.941 -1.763", "N 2.668 2.966 -1.762", "Al 4.523 6.101 -1.820", "N 7.440 6.231 -1.684", "B 4.511 -0.079 -1.803", "N 7.464 -0.211 -1.657", "Al 4.530 2.964 -1.765", "N 7.474 2.932 -1.737", "Al 2.188 7.546 -0.896", "N 0.332 7.536 -0.887", "Al 2.229 1.412 -0.860", "N 0.305 1.455 -0.888", "Al 2.053 4.526 -0.989", "N 0.131 4.517 -0.956", "B 6.857 7.536 -0.943", "N 5.163 7.694 -1.035", "Al 6.880 1.374 -0.882", "N 4.989 1.285 -1.040", "Al 7.022 4.582 -0.880", "N 5.109 4.541 -0.944", "Al 0.295 7.558 0.939", "N 2.226 7.689 1.036", "Al 0.360 1.455 0.954", "N 2.285 1.337 1.050", "Al 0.198 4.537 0.895", "N 2.112 4.555 0.872", "Al 5.129 7.550 0.845", "N 7.033 7.386 0.785", "Al 4.992 1.428 0.883", "N 6.909 1.451 0.974", "Al 5.187 4.567 0.912", "N 7.107 4.678 1.024", "B 2.768 9.018 1.797", "N -0.327 9.053 1.762", "Al 2.724 3.044 1.783", "N -0.254 2.985 1.784", "Al 2.721 6.043 1.800", "N -0.454 6.053 1.742", "Al 7.525 8.928 1.767", "N 4.391 9.000 1.786", "Al 7.544 3.003 1.814", "N 4.578 3.030 1.719", "B 7.608 6.060 1.702", "N 4.549 6.050 1.731"]}, "run_times": ["r²SCAN+rVV10 relaxation of the unit cell, with starts or steps proposed by the learned potential PET-MAD, and its Berry phases (4 atoms): 26 s on 8 vCPUs (AMD EPYC).", "r²SCAN+rVV10 relaxations and elastic bands of a clean wall in the DFT code, with starts or steps proposed by the learned potential PET-MAD (36 atoms): 259 s on 8 vCPUs (AMD EPYC).", "r²SCAN+rVV10 single points, with a search for lower electronic states, 2 runs (36 to 216 atoms): 39 to 523 s each on 8 vCPUs (AMD EPYC).", "r²SCAN+rVV10 relaxations of the alloy's two single domains, in the DFT code, with starts or steps proposed by the learned potential PET-MAD (216 atoms): 348 s on 8 vCPUs (AMD EPYC).", "r²SCAN+rVV10 relaxations of the alloy with the wall at one place, in the DFT code, with starts or steps proposed by the learned potential PET-MAD, 5 runs (216 atoms): 169 to 225 s each on 8 vCPUs (AMD EPYC).", "r²SCAN+rVV10 elastic bands of one step of the wall, in the DFT code, with starts or steps proposed by the learned potential PET-MAD, 3 runs (216 atoms): 1,813 to 2,763 s each on 8 vCPUs (AMD EPYC).", "r²SCAN relaxation of the unit cell, with starts or steps proposed by the learned potential PET-MAD, and its Berry phases (4 atoms): 22 s on 8 vCPUs (AMD EPYC).", "r²SCAN single points, with a search for lower electronic states (216 atoms): 340 s on 8 vCPUs (AMD EPYC).", "PBEsol relaxation of the unit cell, with starts or steps proposed by the learned potential PET-MAD, and its Berry phases (4 atoms): 20 s on 8 vCPUs (AMD EPYC).", "PBEsol single points, with a search for lower electronic states (216 atoms): 222 s on 8 vCPUs (AMD EPYC).", "LDA relaxation of the unit cell, with starts or steps proposed by the learned potential PET-MAD, and its Berry phases (4 atoms): 17 s on 8 vCPUs (AMD EPYC).", "LDA single points, with a search for lower electronic states (216 atoms): 282 s on 8 vCPUs (AMD EPYC).", "HSE06 relaxation of the unit cell, with starts or steps proposed by the learned potential PET-MAD (4 atoms): 19 s on 8 vCPUs (AMD EPYC).", "HSE06 single points, with a search for lower electronic states (216 atoms): 129 s on one H200."]}